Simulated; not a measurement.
{"material": "amorphous SiO₂/largely crystalline HfO₂ with an oxide layer of 75% Rb and 25% U", "family": "dipole layers between amorphous silica and largely crystalline hafnia", "design": {"dopant": "Rb", "codopant": "U", "share": 25}, "added_cations_1e14_per_cm2": {"Rb": 5.44, "U": 1.81}, "method": "Learned potentials made this structure. NEP89 quenched the two films, and PET-MAD relaxed them, and then, with every mass set to 25 u, melted the middle of the stack at 5000 K, held it at 3200 K for 4.5 ps, cooled it to 1400 K in 9 ps and then to 100 K, and relaxed it. r²SCAN at 500 eV (PAW, Γ point, dipole correction) then relaxed it for up to 12 steps, towards 0.12 eV/Å. Atoms tagged 0 stayed where the potentials put them, and those tagged 2 moved as one body. The undoped stacks' and crystalline oxides' values were calculated beforehand in the DFT code, with the same PAW files. A threshold shift is the vacuum step of a blank, which is the same stack with a layer of HfO₂, less this stack's.", "check_against_measurements": "This method missed its check: for six elements, differences between mean shifts were 0.32 V off, where 0.25 was allowed and predicting no change gives 0.44. That supports a large change's direction, and not its size. The other quantities are unchecked. No measured shift was compared for Rb. No measured shift was compared for U.", "limits": "There is no silicon channel, gate metal or fixed charge, and the layer was put at the interface by hand. The potentials have no explicit long-range electrostatics. PET-MAD's energies favour large dipoles more than r²SCAN's do, so it probably exaggerates differences between layers. The slab's free faces can set its gap. The melt's height is fixed by an assumed volume for each oxide, which the added thickness mostly repeats.", "note": "This is one small glass. Its step scatters from glass to glass by 0.6 to 1.2 V, depending on the layer, so only the mean of many is a prediction. A state's shares are as the DFT code divides it among the atoms, and another division would give other shares.", "zero_of_the_shifts": "The blank only adds HfO₂ to HfO₂, which should shift nothing, yet its vacuum step lies 0.26 ± 0.05 V from that of the stack with no layer, for an unknown cause. So the zero of these shifts is unsure by about that much, and those from the blank were mostly more negative than the measured ones.", "threshold_shift_of_all_cells_V": {"mean": -1.321, "standard_error": 0.109, "cells": 113, "mean_from_the_stack_with_no_layer": -1.048}, "r2SCAN": {"vacuum_step_hafnia_less_silica_eV": 1.513, "slab_gap_eV": 0.579, "highest_filled_state_shares": {"Si": 0.0, "O": 0.96, "Hf": 0.04, "Rb": 0.0, "U": 0.0}, "lowest_empty_state_shares": {"Si": 0.0, "O": 0.1, "Hf": 0.01, "Rb": 0.0, "U": 0.89}, "threshold_shift_V": -3.595, "largest_force_left_eV_per_angstrom": 0.104, "dopants": {"Rb": {"effective_coordination_number": 7.23, "oxygen_bond_angstrom": 3.007, "share_of_its_oxygens_on_Si": 0.5, "share_of_its_oxygens_on_Hf": 0.56}, "U": {"effective_coordination_number": 4.81, "oxygen_bond_angstrom": 2.059, "share_of_its_oxygens_on_Si": 0.25, "share_of_its_oxygens_on_Hf": 0.67}}, "Si_O_Si_bridges": 44, "oxygens_on_one_Si": 8, "O_O_bonds": 0}, "structure_from_the_learned_potentials": {"cell_angstrom": [10.5, 10.5, 30.0], "elements": "Si Si Si O O Si O Si O O O O O Si O Si O Si O O O Si O O Si O O O O O Si Si Si O Si Si O Si O O O O Si O Si O O O O O Si Si O O O Si Si O O O Si O O Si O O O O O O O O Hf O O O Hf O O O O O O O O O O O Hf Hf O O O O Hf O Hf Hf Hf Hf Hf O O O O Hf O Hf O Hf Hf O O O O Hf O O Hf O Hf Hf Hf O O Hf Hf O Hf Hf O O O O Hf O O O O O O O O O O O Rb Rb O Rb O Rb O U O U O Rb O O Rb", "tags": "10000010011110101010001000001111110011000001101000111111111011110110100012221221221222211111122111212121121212221121112221122111221221211122122111111111111111111", "positions_angstrom": [[4.456, 6.091, 12.035], [4.351, 6.326, 8.934], [2.448, 8.462, 8.086], [2.838, 4.144, 6.246], [7.627, 9.33, 5.388], [5.653, 1.527, 7.835], [5.216, 0.716, 9.156], [7.677, 0.293, 6.082], [6.146, 0.677, 6.516], [5.376, 3.294, 13.825], [6.362, 8.172, 11.214], [3.947, 6.217, 10.499], [4.308, 7.59, 12.683], [7.079, 5.138, 6.188], [8.292, 9.717, 12.401], [1.261, 4.443, 6.495], [2.024, 3.796, 10.436], [0.442, 7.311, 6.436], [4.192, 9.69, 11.028], [1.574, 8.473, 6.702], [0.241, 3.421, 5.694], [9.214, 2.897, 6.01], [7.651, 8.928, 14.923], [8.537, 1.519, 5.351], [8.112, 7.9, 6.018], [5.745, 7.101, 8.776], [7.882, 7.853, 7.639], [10.353, 6.924, 7.887], [9.944, 3.683, 10.196], [0.125, 8.685, 12.995], [0.174, 7.406, 9.461], [9.308, 8.508, 12.056], [7.205, 6.806, 11.484], [0.578, 6.012, 10.207], [7.291, 6.694, 8.628], [4.309, 4.074, 6.924], [5.769, 9.771, 13.196], [7.336, 9.972, 13.748], [3.362, 9.729, 8.433], [4.557, 2.524, 7.236], [8.149, 4.062, 5.626], [8.451, 0.153, 7.5], [8.473, 1.536, 8.368], [9.713, 8.268, 10.482], [3.854, 0.066, 9.712], [7.405, 5.312, 7.78], [1.45, 8.385, 9.355], [3.285, 7.091, 8.0], [7.002, 2.208, 8.438], [9.685, 7.836, 5.584], [5.133, 8.855, 12.042], [9.763, 2.232, 10.928], [7.878, 6.353, 10.078], [3.609, 5.037, 12.898], [8.745, 2.392, 12.124], [0.352, 9.703, 14.304], [2.22, 2.315, 11.092], [9.094, 1.235, 9.824], [0.738, 1.724, 11.405], [4.376, 4.826, 8.358], [3.859, 3.462, 13.53], [6.089, 5.744, 12.03], [3.271, 2.476, 12.293], [0.75, 4.471, 9.686], [0.984, 4.418, 8.115], [2.847, 1.264, 10.035], [10.219, 2.136, 16.21], [9.368, 2.627, 7.608], [3.403, 6.032, 16.717], [7.318, 6.586, 5.453], [1.026, 5.926, 5.858], [5.529, 4.662, 5.998], [0.241, 9.984, 20.123], [3.751, 6.392, 22.826], [6.238, 1.146, 24.585], [3.751, 9.892, 22.828], [5.174, 2.249, 19.639], [6.28, 6.393, 22.628], [1.033, 6.388, 22.65], [3.287, 3.024, 19.42], [6.237, 4.644, 24.583], [3.439, 1.138, 24.646], [2.012, 0.636, 20.051], [8.678, 8.14, 24.649], [0.993, 4.639, 24.606], [6.238, 8.149, 24.578], [9.007, 2.885, 22.834], [8.347, 4.932, 19.52], [3.709, 9.974, 20.355], [1.456, 6.752, 20.527], [1.898, 3.858, 17.518], [0.319, 3.119, 13.946], [9.841, 1.166, 20.958], [6.28, 9.899, 22.624], [2.29, 6.389, 24.229], [5.246, 3.257, 17.774], [8.985, 7.031, 19.387], [8.76, 8.882, 16.762], [10.125, 1.137, 23.129], [8.93, 1.736, 17.725], [7.531, 9.89, 24.213], [4.688, 1.077, 21.122], [1.034, 9.89, 22.648], [0.432, 6.353, 18.968], [7.194, 7.348, 20.119], [2.289, 2.888, 24.229], [5.601, 5.868, 18.305], [10.122, 4.637, 23.131], [3.251, 6.006, 19.859], [7.531, 6.39, 24.216], [2.29, 9.89, 24.229], [9.007, 9.888, 22.832], [10.193, 8.019, 20.973], [0.078, 0.553, 18.367], [6.282, 2.888, 22.626], [9.203, 3.217, 20.53], [2.024, 8.642, 20.002], [7.944, 0.168, 17.101], [7.53, 2.886, 24.215], [3.438, 8.139, 24.645], [4.869, 4.642, 23.11], [1.46, 1.754, 15.167], [6.972, 4.287, 18.267], [1.035, 2.884, 22.647], [3.753, 2.891, 22.83], [5.532, 6.431, 20.333], [1.592, 2.007, 18.562], [2.307, 1.264, 16.878], [4.868, 8.143, 23.107], [4.87, 1.142, 23.109], [8.331, 7.03, 17.382], [0.994, 8.141, 24.606], [8.677, 4.636, 24.647], [7.989, 3.388, 16.82], [10.123, 8.14, 23.131], [10.245, 2.966, 18.89], [4.568, 0.372, 18.803], [7.42, 2.444, 19.301], [0.994, 1.141, 24.606], [8.68, 1.136, 24.648], [10.337, 4.669, 21.109], [9.008, 6.389, 22.837], [3.437, 4.641, 24.644], [4.648, 8.199, 20.918], [9.503, 8.906, 18.708], [10.448, 8.846, 15.629], [6.177, 2.464, 11.372], [6.285, 5.946, 15.141], [5.509, 4.33, 20.399], [10.308, 5.161, 16.572], [2.876, 3.122, 14.756], [5.183, 1.157, 15.976], [7.352, 1.036, 14.166], [3.556, 4.754, 18.097], [8.476, 7.113, 12.451], [8.936, 2.511, 14.283], [9.989, 0.58, 14.159], [0.743, 5.701, 13.126], [1.836, 10.338, 14.458], [8.446, 4.316, 14.222], [2.446, 8.838, 17.055]]}, "structure_after_r2SCAN": {"cell_angstrom": [10.5, 10.5, 30.0], "elements": "Si Si Si O O Si O Si O O O O O Si O Si O Si O O O Si O O Si O O O O O Si Si Si O Si Si O Si O O O O Si O Si O O O O O Si Si O O O Si Si O O O Si O O Si O O O O O O O O Hf O O O Hf O O O O O O O O O O O Hf Hf O O O O Hf O Hf Hf Hf Hf Hf O O O O Hf O Hf O Hf Hf O O O O Hf O O Hf O Hf Hf Hf O O Hf Hf O Hf Hf O O O O Hf O O O O O O O O O O O Rb Rb O Rb O Rb O U O U O Rb O O Rb", "tags": "10000010011110101010001000001111110011000001101000111111111011110110100012221221221222211111122111212121121212221121112221122111221221211122122111111111111111111", "positions_angstrom": [[4.458, 6.112, 12.031], [4.351, 6.326, 8.934], [2.448, 8.462, 8.086], [2.838, 4.144, 6.246], [7.627, 9.33, 5.388], [5.653, 1.527, 7.835], [5.207, 0.706, 9.138], [7.677, 0.293, 6.082], [6.146, 0.677, 6.516], [5.396, 3.32, 13.758], [6.359, 8.206, 11.192], [3.94, 6.24, 10.492], [4.315, 7.614, 12.679], [7.079, 5.138, 6.188], [8.292, 9.778, 12.372], [1.261, 4.443, 6.495], [2.03, 3.808, 10.402], [0.442, 7.311, 6.436], [4.193, 9.724, 11.032], [1.574, 8.473, 6.702], [0.241, 3.421, 5.694], [9.214, 2.897, 6.01], [7.669, 8.946, 14.892], [8.537, 1.519, 5.351], [8.112, 7.9, 6.018], [5.745, 7.101, 8.776], [7.882, 7.853, 7.639], [10.353, 6.924, 7.887], [9.937, 3.703, 10.199], [0.137, 8.742, 12.932], [0.167, 7.419, 9.464], [9.302, 8.564, 12.032], [7.202, 6.842, 11.479], [0.572, 6.027, 10.204], [7.291, 6.694, 8.628], [4.309, 4.074, 6.924], [5.79, 9.814, 13.175], [7.365, 10.014, 13.749], [3.362, 9.729, 8.433], [4.557, 2.524, 7.236], [8.149, 4.062, 5.626], [8.451, 0.153, 7.5], [8.473, 1.536, 8.368], [9.695, 8.3, 10.448], [3.84, 0.076, 9.709], [7.405, 5.312, 7.78], [1.45, 8.386, 9.35], [3.285, 7.091, 8.0], [7.002, 2.208, 8.438], [9.685, 7.836, 5.584], [5.14, 8.88, 12.045], [9.752, 2.265, 10.966], [7.879, 6.37, 10.075], [3.599, 5.055, 12.874], [8.763, 2.427, 12.182], [0.386, 9.732, 14.265], [2.226, 2.331, 11.063], [9.084, 1.272, 9.835], [0.744, 1.761, 11.405], [4.376, 4.826, 8.358], [3.872, 3.474, 13.478], [6.089, 5.786, 12.022], [3.325, 2.492, 12.213], [0.744, 4.486, 9.692], [0.984, 4.418, 8.115], [2.818, 1.265, 9.991], [10.214, 2.186, 16.184], [9.368, 2.627, 7.608], [3.39, 6.076, 16.695], [7.318, 6.586, 5.453], [1.026, 5.926, 5.858], [5.529, 4.662, 5.998], [0.285, 10.085, 20.123], [3.695, 6.543, 22.781], [6.182, 1.296, 24.54], [3.695, 10.042, 22.782], [5.249, 2.356, 19.604], [6.225, 6.543, 22.583], [0.978, 6.539, 22.604], [3.342, 3.116, 19.374], [6.182, 4.794, 24.537], [3.383, 1.289, 24.601], [2.043, 0.741, 20.001], [8.622, 8.291, 24.603], [0.937, 4.789, 24.56], [6.182, 8.299, 24.533], [8.952, 3.036, 22.789], [8.404, 5.03, 19.384], [3.756, 10.108, 20.329], [1.511, 6.865, 20.533], [1.983, 3.907, 17.448], [0.27, 3.191, 13.966], [9.851, 1.298, 20.893], [6.224, 10.05, 22.579], [2.234, 6.54, 24.184], [5.273, 3.371, 17.702], [9.07, 7.093, 19.362], [8.817, 8.908, 16.741], [10.07, 1.288, 23.083], [8.951, 1.768, 17.746], [7.475, 10.041, 24.168], [4.658, 1.249, 21.073], [0.979, 10.041, 22.603], [0.538, 6.466, 18.94], [7.268, 7.487, 20.059], [2.234, 3.038, 24.183], [5.653, 5.987, 18.222], [10.067, 4.788, 23.086], [3.311, 6.105, 19.853], [7.475, 6.54, 24.17], [2.234, 10.04, 24.184], [8.952, 10.039, 22.787], [10.198, 8.13, 20.922], [0.096, 0.652, 18.352], [6.227, 3.039, 22.581], [9.244, 3.333, 20.48], [2.058, 8.756, 20.024], [7.996, 0.199, 17.093], [7.475, 3.037, 24.17], [3.382, 8.29, 24.6], [4.813, 4.792, 23.064], [1.443, 1.736, 15.119], [7.004, 4.406, 18.169], [0.979, 3.034, 22.601], [3.698, 3.041, 22.785], [5.615, 6.585, 20.311], [1.631, 2.105, 18.516], [2.276, 1.273, 16.82], [4.812, 8.294, 23.062], [4.815, 1.292, 23.063], [8.365, 7.066, 17.332], [0.938, 8.291, 24.561], [8.621, 4.787, 24.601], [7.994, 3.404, 16.685], [10.068, 8.29, 23.086], [10.3, 3.073, 18.84], [4.643, 0.472, 18.77], [7.483, 2.546, 19.214], [0.939, 1.292, 24.56], [8.625, 1.287, 24.602], [10.29, 4.85, 21.049], [8.952, 6.54, 22.791], [3.381, 4.792, 24.598], [4.685, 8.323, 20.847], [9.63, 8.94, 18.612], [10.477, 8.833, 15.56], [6.208, 2.009, 11.585], [6.308, 6.136, 15.167], [5.604, 4.429, 20.22], [10.386, 5.21, 16.622], [2.863, 3.091, 14.66], [5.175, 1.189, 16.01], [7.387, 1.072, 14.168], [3.614, 4.849, 18.105], [8.472, 7.172, 12.433], [8.899, 2.654, 14.386], [10.059, 0.628, 14.193], [0.696, 5.752, 13.212], [1.889, 10.33, 14.392], [8.478, 4.456, 14.148], [2.368, 8.805, 17.122]]}, "run_times": ["melt and quench of 2 cells with the learned potential PET-MAD, 64 runs (161 atoms): 2,244 to 7,553 s each on 4 vCPUs (AMD EPYC, Intel Xeon).", "r²SCAN relaxation, 122 runs (161 atoms): 326 to 2,683 s each on 16 vCPUs (AMD EPYC, Intel Xeon).", "HSE06 single point, 2 runs (161 atoms): 611 to 837 s each on 16 vCPUs (AMD EPYC)."]}